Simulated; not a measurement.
{"formula": "CaNb2O6", "space_group": "C2/m", "property": "relaxed structure and formation energy", "method": {"name": "r²SCAN", "program": "dft", "known_error": "On oxides and halides in our tests, it missed measured formation enthalpies by 0.07 eV per atom and volumes by 1% on average. Its competing phases and elements may have used any of our builds. Put on one zero, their energies agreed within 0.13 meV per atom in nine of ten, but about one magnetic run in fifty ended in another state."}, "notes": ["The hull is built from a list of measured and predicted phases of these elements, in the same method. Most of those were relaxed by a learned potential and then loosely by DFT, which in a few left the potential's cell as it was.", "In our tests the cohesive energies of 22 transition metals missed by 0.4 eV per atom on average, and a compound carries its elements' errors in proportion.", "A label such as O1 counts that element's sites, in the structure's order.", "The formation energy is relative to fcc Ca, bcc Nb and O₂ molecules.", "In a wide-gap oxide of Ti, V, Nb, Ta, Mo or W, the gap in r²SCAN is typically 0 to 15% below the measured edge of absorption, by our tests."], "caution": "Some of these results are doubtful; see the notes after them.", "structure": {"cell": {"a": 9.989, "b": 3.816, "c": 7.229, "beta": 115.85}, "sites": [["Ca", "2a", 0, 0, 0], ["Nb", "4i", 0.18, 0, 0.6304], ["O", "4i", 0.0182, 0, 0.6888], ["O", "4i", 0.2993, 0, 0.432], ["O", "4i", 0.3377, 0, 0.8803]], "relaxed_in": "r²SCAN", "before_relaxation": {"source": "a guess, made by putting other elements into another crystal's structure, and relaxing or resizing it with learned potentials", "space_group": "C2/m", "cell": {"a": 10.201, "b": 3.803, "c": 7.458, "beta": 104.54}, "sites": [["Ca", "2a", 0, 0, 0], ["Nb", "4i", 0.2249, 0, 0.6772], ["O", "4i", 0.0649, 0, 0.7282], ["O", "4i", 0.261, 0, 0.4], ["O", "4i", 0.3571, 0, 0.8926]]}}, "values": {"formation_energy_eV_per_atom": -3.111, "energy_above_hull_meV_per_atom": 16, "cohesive_energy_eV_per_atom": 6.67, "band_gap_eV": 4.18, "gap_is_direct": true, "least_direct_gap_eV": 4.18, "density_g_per_cm3": 4.31, "volume_Å3_per_atom": 13.78, "magnetic_order": "none", "dimensions_of_bonding": 3, "is_polar": false, "nearest_neighbours_Å": {"Nb–O": 1.81, "Ca–O": 2.33}, "neighbours": {"Ca": "6 O (2 at 2.33 and 4 at 2.41 Å) [CaO₆ octahedron, angles 75 to 105°; 2 more O at 3.25 Å]", "Nb": "6 O at 1.81 to 2.29 Å [NbO₆ octahedron, uneven bonds, angles 74 to 104°]", "O1": "2 Nb at 1.84 and 2.29 Å and 1 Ca at 2.33 Å", "O2": "3 Nb (2 at 1.99 and 1 at 2.23 Å)", "O3": "1 Nb at 1.81 Å and 2 Ca at 2.41 Å"}, "shortest_distances_of_other_pairs_Å": {"Nb–Nb": 3.25, "Ca–Nb": 3.68, "Ca–Ca": 3.82}, "lowest_mixture_of_other_formulas": [{"formula": "CaNb4O11", "space_group": "P6_322", "share_of_atoms": 0.593, "formation_energy_eV_per_atom": -3.021, "structure_is_by_analogy": true}, {"formula": "Ca2Nb2O7", "space_group": "P2_1", "share_of_atoms": 0.407, "formation_energy_eV_per_atom": -3.2, "structure_is_from": "the Materials Project"}], "energy_above_that_mixture_meV_per_atom": -18}, "measured": ["Measured on CaNb2O6 (Pbcn): density 4.72 g/cm³.", "Measured on CaNb2O6 (orthorhombic, Pbcn): density 4.78 g/cm³ (single crystal, X-ray density, X-ray diffraction).", "Measured on CaNb2O6 (Pbcn): formation enthalpy -2664 kJ/mol (powder, 298.15 K).", "Measured on CaNb2O6 (Pbcn): formation enthalpy -2675.2 kJ/mol (298 K).", "Measured on CaNb2O6 (Pbcn): formation enthalpy -2664 kJ/mol, or -3.068 eV/atom (powder, 298.15 K).", "Measured on CaNb2O6 (Pbcn): volume 12.41 Å³/atom (diffraction)."], "notes_on_the_results": {"notes": ["DFT reaches this structure both by itself and after a learned potential has taken the relaxation's first steps. No distortion of lower symmetry was looked for, except any that an order of spins or orbitals brings, so the crystal may be unstable against one.", "The crystal's relaxation moved far from the starting structure.", "Through its 6 O, Ca shares edges with 2 Ca, and corners with 8 Nb. Through its 6 O, Nb shares edges with 3 Nb, and corners with 4 Ca and 2 Nb (Nb–O–Nb 147°).", "The crystal lies 16 meV per atom above another structure of this formula, a measured one (COD 9000191) in space group Pbcn. That structure has a formation energy of −3.127 eV per atom and 12.6 Å³ per atom, and is listed with 36 atoms in its primitive cell. On its own mesh of k-points, that structure's gap is 4.2 eV in r²SCAN.", "The relaxed crystal is itself among the listed phases, one from our own calculations.", "No moments survive from a start with parallel spins.", "The band gap is direct, at the zone-boundary point k = (1, 0, 0). The valence bands are as high at a point near k = (1, 0.07, 0), to within 0.01 eV. Here k is in the reciprocal axes of the conventional cell."]}, "run_times": {"relaxation_and_ground_state": ["The learned potential PET-MAD, first guess at the structure, which DFT may not use (9 atoms): 13 s on 4 vCPUs (Intel Xeon).", "r²SCAN single point, 3 runs (9 atoms): from 9 s (72 k-points, spin-polarised) to 16 s (375 k-points) on 4 vCPUs (AMD EPYC), summing to 35 s.", "r²SCAN relaxation, 3 runs (9 atoms): from 8 s (60 k-points, 2 steps) to 12 s (50 k-points, 9 steps) on 4 vCPUs (AMD EPYC), summing to 29 s.", "r²SCAN single point with band energies, 2 runs (9 atoms, 72 k-points): 8 s (bands at 25 k-points) and 14 s (bands at 158 k-points) on 4 vCPUs (AMD EPYC).", "Together these used 6.6 vCPU-minutes."]}}